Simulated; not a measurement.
{"formula": "LuF3", "space_group": "P-3m1", "property": "band gap", "method": {"name": "HSE06, without phonons or spin–orbit coupling, but for the values that name the coupling", "program": "dft"}, "notes": ["The change that spin–orbit coupling makes to the gap is from HSE06 made self-consistent with it.", "The remaining notes are on the crystal's structure and ground state.", "r²SCAN puts Lu's filled 4f levels above fluorine's 2p band, so a fluoride's gap can be too narrow in r²SCAN. In our tests two Lu fluorides' gaps lay 1.2 to 1.3 eV under those with Y in place of Lu, against 0.2 to 0.3 in HSE06."], "caution": "The crystal's structure or ground state is in some doubt; see the notes after the results.", "values": {"band_gap_eV": 9.43, "gap_type": "indirect", "valence_top_at": "K", "conduction_bottom_at": "Γ", "least_direct_gap_eV": 9.63, "least_direct_gap_at": "Γ", "band_gap_with_spin_orbit_eV": 9.31, "least_direct_gap_with_spin_orbit_eV": 9.52}, "structure": {"cell": {"a": 3.866, "c": 4.268}, "sites": [["Lu", "1a", 0, 0, 0], ["F", "1b", 0, 0, 0.5], ["F", "2d", "1/3", "2/3", 0.1095]], "relaxed_in": "r²SCAN", "starting_structure": "a calculated one from the Materials Project"}, "ground_state": {"method": "r²SCAN", "program": "dft", "energy_above_hull_meV_per_atom": 65, "band_gap_eV": 7.26, "magnetic_order": "none"}, "notes_on_the_results": {"notes": ["The remaining notes are on the crystal's structure and ground state.", "The crystal lies 65 meV per atom above another structure of this formula, one built by analogy with a form of ErF₃, in space group Pnma."], "on_the_method": {"known_error": "In our tests on 19 halides to which it gave over 6 eV, HSE06 was 2 eV narrower than the measured gap on average."}}, "run_times": {"this_property": ["HSE06 single point with band energies (4 atoms, 5×5×5 k-mesh, bands at 4 k-points): 9 s on 16 vCPUs (Intel Xeon).", "r²SCAN+SOC single point with band energies (4 atoms, 5×5×5 k-mesh, with a search for the band edges over many further k-points): 8 s on 4 vCPUs (Intel Xeon).", "HSE06+SOC single point with band energies (4 atoms, 5×5×5 k-mesh, bands at 1 k-point): 30 s on 16 vCPUs (Intel Xeon).", "Together these used 11 vCPU-minutes."]}}